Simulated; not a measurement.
{"formula": "Hf2ZrPd4Sb4", "space_group": "Pm", "property": "Mössbauer parameters", "of": {"nucleus": "121Sb"}, "method": {"name": "r²SCAN", "program": "dft", "known_error": "In our tests its isomer shifts missed 16 measured ones by 0.5 mm/s on average, and its quadrupole couplings missed 83 measured ones of various elements, three of them Sb's, by 10% in the median."}, "notes": ["The parameters are for atoms at rest. Velocities are for the γ ray of 37.13 keV. The coupling is eQVzz, for the ground level's tabulated quadrupole moment Q of −543 mb (Stone, IAEA, INDC(NDS)-0833, 2021). A site's number counts its element's sites in the structure's order.", "The isomer shift is against InSb, from the density at the nucleus by a straight line that is fitted to the measured shifts of 16 sites. In our tests that line put InSb itself at +0.47 mm/s, and not at zero. How well it ranks similar crystals hasn't been tested.", "Spin–orbit coupling is left out, which can move the gradients at and beside Hf and Sb. In our tests it moved some heavy elements' by next to nothing, and Bi's in Bi₂Se₃ by over half."], "structure": {"cell": {"a": 6.895, "b": 4.169, "c": 7.966, "beta": 90.8}, "sites": [["Hf", "1a", 0, 0, 0], ["Hf", "1b", 0.4355, 0.5, 0.4999], ["Zr", "1a", 0.5131, 0, 0.9], ["Pd", "1a", 0.1174, 0, 0.6381], ["Pd", "1a", 0.5822, 0, 0.2684], ["Pd", "1b", 0.3437, 0.5, 0.1403], ["Pd", "1b", 0.8227, 0.5, 0.7724], ["Sb", "1a", 0.1846, 0, 0.3164], ["Sb", "1a", 0.724, 0, 0.5794], ["Sb", "1b", 0.2254, 0.5, 0.8206], ["Sb", "1b", 0.7429, 0.5, 0.1062]], "relaxed_in": "r²SCAN", "starting_structure": "a calculated one from the Open Quantum Materials Database"}, "values": {"sites": {"Sb1": {"isomer_shift_mm_per_s": 1.13, "quadrupole_coupling_mm_per_s": 9.76, "Vzz_1e21_V_per_m2": -22.3, "asymmetry": 0.77, "Vzz_axis": "towards a neighbouring Hf"}, "Sb2": {"isomer_shift_mm_per_s": 1.88, "quadrupole_coupling_mm_per_s": -2.17, "Vzz_1e21_V_per_m2": 4.96, "asymmetry": 0.47, "Vzz_axis": "at 42° to its shortest bond (to Pd)"}, "Sb3": {"isomer_shift_mm_per_s": 2.67, "quadrupole_coupling_mm_per_s": -3.2, "Vzz_1e21_V_per_m2": 7.31, "asymmetry": 0.44, "Vzz_axis": "at 53° to its shortest bond (to Pd)"}, "Sb4": {"isomer_shift_mm_per_s": 1.68, "quadrupole_coupling_mm_per_s": -7.38, "Vzz_1e21_V_per_m2": 16.8, "asymmetry": 0.11, "Vzz_axis": "towards a neighbouring Pd"}}, "mean_isomer_shift_mm_per_s": 1.84}, "ground_state": {"method": "r²SCAN", "program": "dft", "energy_above_hull_meV_per_atom": 97, "magnetic_order": "none"}, "notes_on_the_results": {"notes": ["By Löwdin's projections, Sb1's valence shell holds 1.56 s and 3.60 p electrons, of which the p orbital along the axis of Vzz holds 1.31 electrons, and the two across it 1.15 each on average; Sb3's valence shell holds 1.45 s and 3.75 p electrons, of which the p orbital along the axis of Vzz holds 1.22 electrons, and the two across it 1.26 each on average; Sb4's valence shell holds 1.51 s and 3.63 p electrons, of which the p orbital along the axis of Vzz holds 1.13 electrons, and the two across it 1.25 each on average. These counts move charge from anions to cations, so they compare only between sites with like neighbours, and to about 0.03 electron. In our tests an imbalance of under 0.2 electron followed the gradient poorly. In a few test crystals an s electron was worth about −19 mm/s of shift, and a p electron +1."]}, "run_times": {"this_property": ["r²SCAN single point with electric field gradients, 2 runs (11 atoms): 28 s (378 k-points) and 49 s (792 k-points) on 16 vCPUs (AMD EPYC).", "r²SCAN single point (11 atoms, 378 k-points): 39 s on 16 vCPUs (AMD EPYC).", "Together these used 31 vCPU-minutes."]}}